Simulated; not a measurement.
{"formula": "CsHg2F5", "space_group": "Immm", "property": "refractive index and optical absorption", "method": {"name": "r²SCAN by independent particles, moved to HSE06's gap, without excitons, local fields, phonons or spin–orbit coupling", "program": "dft", "known_error": "In our tests on 54 crystals with direct gaps over 1.2 eV, it missed the refractive index measured below the gap by 3% on average, while Abbe numbers were about a quarter too high, and absorption near the edge was often only half the measured."}, "notes": ["If p, d or f levels of Hg form a band edge, spin–orbit coupling mixes them, which can brighten a weak or forbidden transition, though not one that parity forbids, and can shrink the spread between polarisations.", "The onsets share the error of HSE06's gap. In our tests on 150 semiconductors to which it gave 1 to 4 eV, HSE06 missed the measured gap by 0.3 eV on average, and was up to about 1 eV too narrow in ionic ones.", "The remaining notes are on the crystal's structure and ground state.", "The gap of a halide in r²SCAN is typically 25 to 35% too narrow, by our tests.", "With spin–orbit coupling a gap in r²SCAN is usually too narrow, so it needn't be nearer the real one than the gap without."], "caution": "Some of these results are doubtful; see the notes after them.", "values": {"refractive_index_at_long_wavelengths": 1.71, "electronic_permittivity": 2.92, "refractive_index_at_589_nm": 1.74, "refractive_index_at_589_nm_by_polarisation": {"along a": 1.72, "along b": 1.73, "along c": 1.77}, "birefringence_at_long_wavelengths": 0.048, "birefringence_at_589_nm": 0.058, "abbe_number": 33, "onset_of_direct_absorption_at_1_per_μm_eV": 4.07, "onset_above_band_gap_eV": 0.82, "onset_of_direct_absorption_at_10_per_μm_eV": 4.93, "direct_absorption_at_589_nm_per_μm": 0, "efficiency_of_an_ideal_solar_cell_0.5_μm_thick_by_direct_absorption_percent": 0.0}, "structure": {"cell": {"a": 3.733, "b": 5.961, "c": 12.148}, "sites": [["Cs", "2a", 0, 0, 0], ["Hg", "4j", 0.5, 0, 0.3139], ["F", "2d", 0.5, 0, 0.5], ["F", "8l", 0, 0.2528, 0.3363]], "relaxed_in": "r²SCAN", "starting_structure": "a calculated one from the Alexandria database"}, "ground_state": {"method": "r²SCAN", "program": "dft", "energy_above_hull_meV_per_atom": 26, "magnetic_order": "none"}, "notes_on_the_results": {"notes": ["Every transition is moved up by 1.34 eV, which makes the least direct gap 3.74 eV, as in HSE06. The band gap in HSE06 is 3.25 eV, and without phonons nothing is absorbed between the two.", "The transition across r²SCAN's least direct gap, at Γ, is forbidden or nearly so: its Kane energy 2|p|²/m is under 0.01 eV. The first transition at that point whose mean Kane energy is 1 eV or more lies 0.94 eV higher.", "Direct absorption that is under 1 per μm, but can still matter in a thick piece, begins at the least direct gap of 3.74 eV.", "Some polarisation reaches 1 per μm at 4.01 eV, and at 4.41 eV all of them do, a spread of 0.40 eV. By axis, it is first reached at 4.41 eV along a, 4.01 eV along b and 4.08 eV along c.", "Up to 11 eV, the mean ε₂, smoothed by 0.1 eV, has a peak of 1.6 at 6.3 eV.", "Spin–orbit coupling, which is left out, narrows the least direct gap by 0.17 eV, and may move the onsets by as much."]}, "run_times": {"this_property": ["HSE06 single point with band energies (8 atoms, 72 k-points, bands at 1 k-point): 8 s on 16 vCPUs (AMD EPYC).", "r²SCAN single point with independent-particle optics (8 atoms, 128 k-points, 70 bands, k·p interpolation between the k-points): 44 s on 4 vCPUs (Intel Xeon).", "r²SCAN single point with independent-particle optics (8 atoms, 128 k-points, 1 k-point for the optics, 13 empty bands): 12 s on 4 vCPUs (Intel Xeon).", "Together these used 5.9 vCPU-minutes."]}}